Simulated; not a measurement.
{"formula": "Y3Ni8Ga", "space_group": "R3m", "property": "optical response and colour of a metal", "method": {"name": "r²SCAN", "program": "dft", "known_error": "In our tests on 21 metals, its reflectance near 633 nm missed the measured one by 4 percentage points in the median, but by 19 to 28 in copper, TiN and AuAl₂, and in an earlier test by 38 in VN."}, "notes": ["The spectrum is that of independent particles, without local fields or spin–orbit coupling. The free electrons' damping isn't calculated, but taken as 0.1 eV. The transitions between bands are smeared by 0.1 eV, and their lifetimes, which would smooth peaks and dips, are left out.", "A reflectance is a flat surface's at normal incidence, and the colour is that of its mirror reflection in daylight. They and ε are means over polarisations. The film is free-standing and has that mean ε, and the sunlight is AM1.5G. The sphere is far smaller than the wavelength, and a value for a range is a mean over photon energy.", "The lowest plasmon is taken as the first energy at which ε₁ rises through zero with an ε₂ under 2, or under 5 if that zero is sharp. The strongest peak of energy loss can lie far higher. Over 8 eV ε₁ often grazes zero, so the plasmon can be many eV wide, and another zero could have counted. Its energy hasn't been tested against measurement."], "values": {"unscreened_plasma_energy_of_free_electrons_eV": 2.63, "least_unscreened_plasma_energy_over_polarisations_eV": 2.37, "polarisation_of_plasmon_and_onset": "across c", "lowest_plasmon_eV": 13.77, "interband_onset_eV": null, "reflectance_percent": {"450 nm": 51, "550 nm": 56, "633 nm": 59, "650 nm": 58}, "permittivity_at_633_nm": {"ε1": -3.3, "ε2": 23}, "interband_ε2": {"0.5 eV": 71, "0.75 eV": 51, "1 eV": 44, "1.25 eV": 38, "1.5 eV": 30, "2 eV": 22, "3 eV": 14, "5 eV": 8.5}, "plasmonic_quality_−ε1/ε2_at_633_nm": 0.15, "colour_CIELAB": {"L*": 80, "a*": 1, "b*": 5, "C*": 5}, "sunlight_absorbed_by_an_opaque_piece_percent": 40, "daylight_through_a_10_nm_film_percent": 23, "width_of_hyperbolic_range_eV": 0.0, "absorption_of_a_small_sphere_in_water_um2_per_um3": {"400 to 700 nm": 16, "700 to 1350 nm": 4.5}, "mean_interband_ε2_from_800_to_2500_nm": 44}, "structure": {"cell": {"a": 4.961, "c": 24.216}, "sites": [["Y", "3a", 0, 0, 0], ["Y", "3a", 0, 0, 0.1291], ["Y", "3a", 0, 0, 0.5159], ["Ni", "3a", 0, 0, 0.3172], ["Ni", "3a", 0, 0, 0.8176], ["Ni", "9b", 0.1674, 0.8326, 0.4], ["Ni", "9b", 0.1683, 0.8317, 0.9023], ["Ga", "3a", 0, 0, 0.6404]], "relaxed_in": "r²SCAN", "starting_structure": "a calculated one from the Alexandria database"}, "ground_state": {"method": "r²SCAN", "program": "dft", "energy_above_hull_meV_per_atom": 56, "magnetic_order": "none"}, "notes_on_the_results": {"notes": ["The free electrons' plasma energy is 2.63 eV (2.7 across c and 2.4 along c). The plasmon is given for light polarised across c, where the crystal conducts best. That polarisation's ε₁ first rises through zero at 0.67 eV, but with an ε₂ of 52 that is too damped to count as a plasmon. The lowest zero that is sharp, or has little loss, is the plasmon at 13.77 eV.", "For light polarised across c, the ε₂ of the transitions between bands is already over 1 at 0.3 eV, the lowest energy that is looked at, so no onset is given. A clear window, in which it stays under 1 just above the plasmon, is looked for only where the plasmon lies under 5 eV.", "At 633 nm, depending on the polarisation, it reflects 57% across c and 61% along c, a contrast of 4 points.", "The absorption of a small sphere of it in water has no strong, clear peak between 0.5 and 5 eV, but rises to 63 μm² per μm³ by 5 eV. The sphere's plasmon needs ε₁ near −3.5 and a small ε₂.", "From 0.68 eV to 0.91 eV, ε₁ is negative for one polarisation and positive for another. But to count as hyperbolic it has to be larger in size than ε₂ in both, and no such range is 0.05 eV wide. Within that stretch it comes nearest at 0.76 eV, where ε is 2.2 + 52i across c and −11 + 52i along c."]}, "run_times": {"this_property": ["r²SCAN single point with independent-particle optics (12 atoms, 392 k-points, 205 bands, k·p interpolation between the k-points): 3.6 min on 4 vCPUs (Intel Xeon)."]}}